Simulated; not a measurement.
{"formula": "LiNiAmF6", "space_group": "P-31c", "property": "magnetic ground state among collinear orders", "method": {"name": "r²SCAN+U (U = 2.4 eV on Ni)", "program": "dft", "known_error": "On oxides and halides with a U in our tests, it told rightly whether a magnet has a net moment or is an antiferromagnet in 158 of 184, missed measured ordered moments by 0.3 μB on average, and gave an order to 10 of 11 that really have none."}, "notes": ["The moments are spins alone, and a site's is that within a sphere whose radius is about 0.4 of its atom's shortest bond.", "The values with spin–orbit coupling rest on a further run, with no atom moved and the spins started along c. All the others leave it out.", "Nearly all the compounds of Am from which the hull is built are copies of like elements' compounds, so a missing competing phase is likelier than usual.", "A partly filled 5f shell has several states in r²SCAN, and a calculation can end in one that is up to 0.1 eV per atom above the lowest, with another gap and another ranking of the magnetic orders. In our tests against measurement, r²SCAN bound trivalent americium too weakly, by about 0.8 eV for each Am atom, and tetravalent by 0.4. So it can make americium divalent where it really isn't.", "The moments on americium are the spins alone, without the orbital moment. In trivalent americium, the usual kind, the orbital moment cancels the spin, so americium may really have no moment.", "r²SCAN puts the filled 5f levels of americium too high and the empty ones too low, so the real gap may be much wider than r²SCAN's, as it was by 1.5 to 2 eV in our tests of three dioxides.", "The ground state's two gaps alone don't show whether spin–orbit coupling has inverted the bands.", "With spin–orbit coupling a gap in r²SCAN+U is usually too narrow, unless the bands are inverted, so it needn't be nearer the real one than the gap without."], "caution": "Some of these results are doubtful; see the notes after them.", "structure": {"cell": {"a": 5.138, "c": 10.124}, "sites": [["Li", "2c", "1/3", "2/3", 0.25], ["Ni", "2d", "2/3", "1/3", 0.25], ["Am", "2b", 0, 0, 0], ["F", "12i", 0.0021, 0.3564, 0.6386]], "relaxed_in": "r²SCAN+U (U = 2.4 eV on Ni)", "starting_structure": "a guess, made by putting other elements into another crystal's structure, with its cell estimated from like compounds, by learned potentials and a fit to DFT's volumes"}, "values": {"magnetic_order": "ferrimagnetic", "kind_of_order_is_decided_in_this_method": false, "net_moment_μB_per_formula_unit": 4.0, "magnetisation_T": 0.4, "site_moments_μB": {"Ni": -1.75, "Am": 5.42, "F": -0.03}, "with_spin_orbit": {"sizes_of_spin_moments_μB": {"Ni": 1.74, "Am": 5.25}, "net_spin_moment_μB_per_formula_unit": 3.85}, "without_it_on_the_same_k_points": {"sizes_of_spin_moments_μB": {"Ni": 1.75, "Am": 5.42}, "net_spin_moment_μB_per_formula_unit": 4.0}, "list_of_orders_from_another_structure_or_filling": [{"order": "spins opposed in 2/3 of the Am–Ni pairs at 3.91 Å and half of the Am–Am pairs at 5.12 Å", "energy_meV_per_magnetic_atom": -99}, {"order": "spins opposed in 1/3 of the Am–Ni pairs at 3.91 Å and half of the Am–Am pairs at 5.12 Å", "energy_meV_per_magnetic_atom": -97}, {"order": "spins opposed in half of the Am–Ni pairs at 3.91 Å and 3/4 of the Am–Am pairs at 5.12 Å", "energy_meV_per_magnetic_atom": -96}, {"order": "the ground state's order (spins opposed in all of the Am–Ni pairs at 3.91 Å and none of the Am–Am pairs at 5.12 Å)", "energy_meV_per_magnetic_atom": -5.1}, {"order": "parallel spins", "energy_meV_per_magnetic_atom": 0}]}, "ground_state": {"method": "r²SCAN+U", "program": "dft", "energy_above_hull_meV_per_atom": 58}, "notes_on_the_results": {"notes": ["By their coarse meshes of k-points, the list's energies can be several meV off.", "The magnetic order is undecided, since the lowest states are too close to rank with confidence. One of them has opposed spins and no net moment, and the values are for another. Spins are opposed in all of the Am–Ni pairs at 3.90 Å and in none of the Am–Am pairs at 5.06 Å.", "This is the lowest state found from 12 collinear starts. The list's distances and energies, per Ni or Am atom, are from rougher runs with fewer k-points, on the structure to which parallel spins first relaxed. With the two compared states relaxed and with the full k-points, this state lies 3.5 meV per Ni or Am atom below parallel spins. The order that is lowest in the list ends 2.6 meV per Ni or Am atom above this one. The gap depends on the order: in r²SCAN+U and on the same k-points, another state, with opposed spins and no net moment, has a gap that is 0.07 eV wider. The list leaves out further states, from −2.6 up. In the list, the states at −5.1 and 0 are metals.", "The starting structure's symmetry leaves electrons in a partly filled degenerate level, which this order's lower symmetry splits. Parallel spins weren't found with the same distortion, so the small difference between the two may hold more than a coupling of the spins.", "A distortion to a lower symmetry strains the crystal by up to 2.3% and shifts atoms by up to 0.05 Å, which is averaged out in the structure that is given.", "The list is from before parallel spins gained 102 meV per Ni or Am atom, so its differences hold much of that gain, and aren't couplings of the spins."]}}